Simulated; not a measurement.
{"film": "Mo", "face": "Mo(110)", "precursor": "Mo(CH2CHCH2)Cp(CO)2", "co_reactants": ["HCOOH"], "abbreviations": {"CpH": "cyclopentadiene, C5H6", "Cp": "cyclopentadienyl, C5H5"}, "about": "A calculated cycle of thermal atomic layer deposition (ALD), in growth on one face of the film itself, so it says nothing of nucleation on another material. Its values are calculated, and use a measurement only where they say so. The precursor and the process may never have been tried, and volatility wasn't calculated. * marks an adsorbed species, (g) a gas and (s) a solid. Formulas show which atoms are joined, and no multiple bonds.", "caveat": "In rev-vdW-DF2's tests of this slab with Cl, CO and an adatom, a finer k-mesh than the energies' moved an energy of adsorption by up to 0.03 eV (1.5%), a wider cell (where the site was the same) by 0.02 eV (0.8%), and more held layers by 0.02 eV (0.9%), where the percentages are of those energies' mean size. ", "series": ["Thermal ALD on Mo(110) with HCOOH, in which the metal's precursor changes", "Thermal ALD on Mo(110) from Mo(CH2CHCH2)Cp(CO)2, in which the co-reactant changes", "Thermal ALD from Mo(CH2CHCH2)Cp(CO)2 and HCOOH, in which the film or its face changes"], "conditions": "Mo(CH2CHCH2)Cp(CO)2 at 10 Pa for 2 s, then HCOOH at 100 Pa for 10 s, each followed by 5 s in vacuum.", "method": {"slab": "The slab was cut from the crystal at rev-vdW-DF2's lattice (a = 3.149 Å), and is 6.7 Å thick, with its lowest 50% of atoms held.", "dft": "Plane-wave PAW DFT in our DFT code. Each adsorbed fragment and each step was calculated alone on a slab about 11 to 14 Å wide. Learned potentials proposed poses and paths, and rev-vdW-DF2 gave the structures and the adsorbates' harmonic vibrations. r²SCAN+rVV10, optB88-vdW and RPBE are single points on those. optB88-vdW is close kin to rev-vdW-DF2, so their agreement shows little. RPBE has no dispersion, and can leave a molecule unbound on those structures, which acts as a false barrier to its landing, so its kinetics means little for bulky precursors.", "network": "The steps were listed by rule: the loss of each ligand, the scissions of small fragments, chosen transfers of H and of ligands, and the ways to volatile products. A step outside that list may be faster. A metal complex or silane that any of our cycles doses is taken only in the pose in which it lands, even where a step makes it on the face. Some have a form that is lower by 0.2 to about 2 eV, so such a step can be far too slow. A larger ligand breaks down only by the one or two routes that a rough search with the learned potential PET-MAD found easiest, and takes H in one order. That choice matters: for one Ru precursor, adding other cycles' carbon fragments cut the growth 7 to 600 times, and the precursor's own deposition thousands of times.", "rates": "Harmonic transition-state theory, on the adsorbates' own modes less a saddle's lowest, with those under 50 cm⁻¹ raised to that, and ideal gases with their full entropy. There's no tunnelling, and equivalent paths count once. Diffusion and a molecule's landing in its adsorbed state are assumed to have no barrier. An atom joins or leaves a solid, with no barrier, as a bare adatom. On a flat face a lone one usually lies well above the solid, so the last ligand may leave more easily at a real step or island. A metal atom can also do so with one of the face's O, as at a kink, and in a further run with one halogen. Either can give etching, which may or may not be real. Where DFT's layers of a compound film's own elements, or of Al or Zn, gather into islands, atoms also pass straight between those and the solids, which can speed etching as well as growth, though a step's values are a lone adatom's. Other atoms first have to leave theirs.", "simulation": "Our own mean-field rate equations, with 15 sites a nm² and nothing fitted to measurements, ran from the clean face for up to 100 cycles. Residues can go on building up for thousands, so even a growth that isn't marked as still changing may later fall, or stop. By-products never return, one with a metal, Si or B but no C or H leaves no faster than its vapour pressure in that functional allows (where it isn't also a reactant, and the calculated solids and 100 Pa of O2 can make it up; RPBE's is often many powers of ten above the others', and can give false etching), and the face keeps its structure. In a cycle, residues stay on top and block the face, and a solid that their chemical potentials favour is only noted. The precursor was also run by itself, on the steps that all its cycles on this face share, and once more with its metal's carbides, nitrides, oxides and phosphides free to grow and one atomic layer of the film within reach. Any carbon of its own can also become graphite, with no barrier, in a third such run, and in no other. In those three its own O, and its N except on a nitride, are crowded as its other fragments are. No other solid has a surface of its own, so the model can miss the growth of an oxide that ends a real window. The cycles ended sooner only where they repeated exactly, or were very slow to integrate. Any others are marked as still changing if their deposit varied by over 5% plus 0.005 atoms a nm² in the last 30, unless they swing. A swing's mean can depend on the time steps. Bare foreign adatoms that are under 1e-20 a site name no solid, unless the face also holds islands of them, or bare carbon chains.", "crowding": "A fragment's binding weakens as in DFT's layers of it, or of one with the same two or more atoms other than H, and steeply beyond the densest, which a small cell can make too sharp for a large ligand. Any other, and NH3, is raised by the layer's spreading pressure times its van der Waals footprint, and if it's volatile by at most its binding. Any attraction in DFT's layers is left out, unless single atoms gather into islands. A gas with a calculated vapour pressure counts as volatile above 1e-4 Pa, a sharp switch that can itself start or stop the growth. Only this cycle's own layers lend their curves, so another cycle on this face may crowd the same fragment differently. A molecule that may lie on top of the layer takes almost no room, so one that evaporates slowly can pile up past a layer. A metal complex's saddle is raised as its reactants are, and any other by the mean of its two sides. There are no hydrogen bonds between unlike species, so NH3 and H2O are hindered too much. In 5678 of our rev-vdW-DF2 calculations of a fragment or a saddle in a layer of another, made after this rule was chosen, the mean rise was 0.52 eV, and 0.80 eV by this rule, whose mean error was 0.50 eV (77% of the rises' mean size). 40% of those layers were of O, CO, Cl or F, and 75% on pure metals. A full layer can jam, since a step's products need their whole size in it, which can give a false lack of growth. Growth can be very sensitive to those sizes: making one residue 7% smaller cut one cycle's a hundredfold, and giving fragments that differ only in H their own sizes, in place of one, moved some onsets by over 200 K, in several functionals alike. The model also assumes that H crowds only H, that bare metal atoms crowd only each other, that a co-reactant's own O, N, halogen, Si, B, Al or Zn species crowd only each other (but for O beside a halide or oxide precursor), and that all the rest crowd each other. In DFT's layers those groups do crowd each other. The assumption stands in for a real layer's defects and for reactions on top of it, so the groups' amounts can add up to more than a real face holds. One further run has a single group. Where a layer was calculated in two cells, and its lone fragment binds more strongly in the wider one than in the narrower, that gain is left out, as is any smaller repulsion."}, "checks_against_measurements": ["This model missed our pass mark against published processes (70% of each outcome right, and temperatures within 50 K, better than guessing their median and 75% in order). So did an earlier version, whose cases guided its changes. It ran at its own doses, on flat faces, and is fitted to no case, but wasn't built blind to any. Growth counted, self-limited or not, at any temperature that the paper tried, unless one foreign solid stayed favoured. The figures are rev-vdW-DF2's. Its new cases are too few for a pass. Of 6 processes that grew the metal, it grew it in 3, but all of those are just old cases with one more dose. In 6 that grew an oxide or a nitride, it grew no metal, but nothing else either. For 7 precursors, its temperatures of decomposition were a mean 219 K from the published ones (42% of the absolute temperature; +162 K with its sign), or 120 K (23%; +40 K) if their carbon can become graphite, against 85 K for guessing their median. Many of the published ones are only upper bounds, and one is disputed. On the old cases, which are no test of the changes, it grew the metal in 19 of the 24 that did (RPBE in 4, and rev-vdW-DF2 in 2 if every adsorbate crowds every other), and wrongly in 3 of the 11 that didn't. It was off by 78 K (16%; +58 K) in 18 lowest reported temperatures of growth, against 47 K for guessing, and by 267 K (50%; +255 K) in 8 of decomposition, or 126 K (24%; +37 K) with graphite, against 86 K. Temperatures outside 50 to 650 °C count as those ends, and without graphite 9 of the 15 precursors didn't decompose below 650 °C. Most of the processes that grew the metal burn the ligands of Ru, Rh or Ir, and none confirms the model's growth from a chloride, or of a silicide or an aluminide.", "Against the tabulated enthalpies of 26 whole reactions of 12 precursors (halides, carbonyls and RuO₄), for each molecule of precursor, the mean absolute error was 1.57 eV (47% of the mean size) in rev-vdW-DF2, 1.59 (47%) in r²SCAN+rVV10, 1.94 (57%) in optB88-vdW and 1.76 (52%) in RPBE. Every one was too far uphill in every method, so the methods' spread doesn't show this error. VASP repeated three of them in all but RPBE, and was a further 0.05 to 0.36 eV uphill (2% to 13% of the error). In rev-vdW-DF2, 93 differences between them of over 0.3 eV (5.1 on average) were 15% off, and 95% had the right sign. So rev-vdW-DF2 missed our pass mark (0.5 eV and 15%). For 3 that burn two precursors' ligands, the mean absolute error was 5.53 eV (8.9% of the mean size) in rev-vdW-DF2, 4.46 (7.1%) in r²SCAN+rVV10, 5.67 (9.1%) in optB88-vdW and 4.88 (7.8%) in RPBE. So rev-vdW-DF2 missed our pass mark (the same).", "Against 15 barriers of small molecules on Ru, Rh, Ir and NiAl, derived from measurements (three are those of functionals that match molecular beams, one of them RPBE), the mean absolute error was 0.41 eV (46% of the mean size) in rev-vdW-DF2, 0.50 (55%) in r²SCAN+rVV10, 0.35 (39%) in optB88-vdW and 0.16 (18%) in RPBE. On average rev-vdW-DF2 put the 7 from the gas 0.56 eV (77%) too low, the 5 splittings on the surface 0.29 eV (31%) too low and the 3 recombinations 0.28 eV (22%) too high. In rev-vdW-DF2, 29 differences between them of over 0.2 eV (0.87 on average) were 58% off, and 86% had the right sign. So rev-vdW-DF2 missed our pass mark (0.2 eV and 25%, with differences under 50% off and 85% right in sign). RPBE met it. Trends between faces are barely tested. No measured case had a halogen, a precursor or a large ligand, or was on Mo or a silicide.", "Against 9 binding energies of H, O and small molecules on Ru, Rh and Ir, derived from measurements, the mean absolute error was 0.33 eV (29% of the mean size) in rev-vdW-DF2, 0.49 (43%) in r²SCAN+rVV10, 0.33 (29%) in optB88-vdW and 0.29 (25%) in RPBE. In rev-vdW-DF2, all of them were too strong. RPBE's error is mostly that of NH₃ and two alkanes, which it binds too weakly or not at all. In rev-vdW-DF2, 7 differences between them of over 0.2 eV (0.61 on average) were 25% off, and 100% had the right sign. So rev-vdW-DF2 missed our pass mark (0.2 eV and 25%, with differences under 50% off and 85% right in sign). Trends between faces are barely tested. No measured case had a halogen, a precursor or a large ligand, or was on Mo or a compound."], "this_network": {"fragments": 80, "steps": {"with a saddle": 121, "with no saddle on their lowest proposed path": 1, "with an estimated top": 5}, "layers": 14}, "how_steps_are_given": "Each functional's list is the reaction energy and the barrier (electronic, in eV), and log10 of the rate constant per second at 200, 300 and 400 °C. All are for the bare face, and count from reactants that lie apart, so crowding changes them. A rate is the constant times each reactant's coverage, and a landing's is for one site at its dose's pressure. The bonds and the prefactor are rev-vdW-DF2's, and the prefactor goes with the electronic barrier at 300 °C. The lists of fastest steps rank only scissions, chosen transfers and desorption, and not additions or most other reverse steps, which may be faster.", "cycle": {"simulation": "rev-vdW-DF2's at 475 °C", "outcome": "self-limited growth", "its last cycle's balance for each Mo atom, to two figures, without traces but with side reactions, which an endless supply of gas can make huge": "Mo(CH2CHCH2)Cp(CO)2(g) + 8.9e+06 HCOOH(g) → Mo(s) + 8.9e+06 CO2(g) + 21 CO(g) + 8.9e+06 H2(g) + 2.9 H2O(g)", "route": "One closed route along that cycle's net flows, for one unit of Mo. Others run beside it, so its net reaction needn't be the balance.", "net": {"reaction": "Mo(CH2CHCH2)Cp(CO)2(g) + 8 HCOOH(g) → Mo(s) + 18 CO(g) + 13 H2(g)", "electronic energy, and free energy at 200, 300 and 400 °C with each gas at 1 bar, in eV": {"rev-vdW-DF2": [21.29, 3.18, 0.13, -2.93], "r²SCAN+rVV10": [23.14, 5.03, 1.98, -1.09], "optB88-vdW": [19.91, 1.79, -1.26, -4.32], "RPBE": [18.13, 0.02, -3.03, -6.1]}, "agreement": "The functionals disagree on the sign at 300 °C, where they differ by up to 5.01 eV, or 313% of its mean size.", "by_other_methods": {"about": "Enthalpy at 298 K, partly from measurement. The gases and the solid's free atoms are in each method, in Gaussians, with rev-vdW-DF2's vibrations. The atoms condense by their elements' measured enthalpies of sublimation (CRC Handbook, 2000), and a compound forms from its elements in rev-vdW-DF2. It has no spin–orbit coupling, whose lowering of a heavy atom would put deposition further downhill. No rate or simulation uses it. Against the tabulated enthalpies of 12 reductions of gaseous halides and oxides by H₂, the mean absolute error was 0.46 eV (20% of the mean size) in ωB97M-V, 0.55 (23%) in ωB97M(2) and 0.35 (15%) in CCSD(T). So ωB97M-V missed our pass mark (0.5 eV and 15%). On the 26 reactions by which the slabs' methods were checked, the mean absolute error was 0.72 eV (21% of the mean size) in ωB97M-V, 0.85 (25%) in ωB97M(2) and 0.32 (9.4%) in CCSD(T). On the 3 that burn ligands, the mean absolute error was 1.68 eV (2.7% of the mean size) in ωB97M-V, 1.68 (2.7%) in ωB97M(2) and 0.32 (2.1%) in CCSD(T) (on the 1 that gave a value). No scored case had Rh or Ir.", "enthalpy_at_25_°C_eV": {"CCSD(T)": 11.75, "ωB97M-V": 12.6, "ωB97M(2)": 12.78}}}, "doses": [{"dose": "Mo(CH2CHCH2)Cp(CO)2", "sum": "Mo(CH2CHCH2)Cp(CO)2(g) → Mo(s) + 2 CO(g) + 5 H2(g) + 3 C2* + 2 C*", "steps": [{"step": "Mo(CH2CHCH2)Cp(CO)2(g) → Mo(CH2CHCH2)Cp(CO)2*", "rev-vdW-DF2": [-5.17, 0.0, 3.7, 3.7, 3.6], "r²SCAN+rVV10": [-5.74, 0.0, 3.7, 3.7, 3.6], "optB88-vdW": [-4.85, 0.0, 3.7, 3.7, 3.6], "RPBE": [-2.33, 0.0, 3.7, 3.7, 3.6]}, {"step": "Mo(CH2CHCH2)Cp(CO)2* → MoCp(CO)2* + CH2CHCH2*", "note": "Its top isn't a converged saddle, but is held where a learned potential's was.", "rev-vdW-DF2": [-1.34, 0.14, 11.3, 11.6, 11.8], "r²SCAN+rVV10": [-1.46, 0.15, 11.2, 11.5, 11.7], "optB88-vdW": [-1.33, 0.1, 11.7, 11.9, 12.1], "RPBE": [-1.49, 0.12, 11.5, 11.7, 11.9], "log10_prefactor": 12.8}, {"step": "MoCp(CO)2* → Mo(CO)2* + (Cp)*", "note": "Its top is the highest of several saddles.", "rev-vdW-DF2": [0.6, 1.7, -4.0, -1.1, 1.0], "r²SCAN+rVV10": [0.62, 1.82, -5.3, -2.1, 0.1], "optB88-vdW": [0.7, 1.77, -4.7, -1.7, 0.5], "RPBE": [0.88, 2.12, -8.5, -4.8, -2.2], "bonds_at_the_saddle": "Mo–C 2.86 Å", "log10_prefactor": 13.9}, {"step": "(Cp)* → CHCHCHCHCH*", "rev-vdW-DF2": [-0.53, 0.63, 6.7, 7.8, 8.6], "r²SCAN+rVV10": [-0.61, 0.65, 6.6, 7.7, 8.5], "optB88-vdW": [-0.52, 0.66, 6.4, 7.6, 8.4], "RPBE": [-0.46, 0.69, 6.2, 7.4, 8.2], "bonds_at_the_saddle": "C–C 2.00 Å", "log10_prefactor": 13.4}, {"step": "CHCHCHCHCH* → CHCHCCHCH* + H*", "rev-vdW-DF2": [-0.44, 0.43, 10.5, 11.0, 11.4], "r²SCAN+rVV10": [-0.53, 0.4, 10.7, 11.2, 11.6], "optB88-vdW": [-0.42, 0.48, 9.9, 10.5, 11.0], "RPBE": [-0.38, 0.49, 9.8, 10.5, 10.9], "bonds_at_the_saddle": "C–H 1.54 Å", "log10_prefactor": 14.8}, {"step": "CHCHCCHCH* → CHCHCCH* + CH*", "rev-vdW-DF2": [-0.7, 0.56, 7.8, 8.7, 9.4], "r²SCAN+rVV10": [-0.83, 0.51, 8.3, 9.2, 9.8], "optB88-vdW": [-0.64, 0.67, 6.5, 7.7, 8.6], "RPBE": [-0.72, 0.61, 7.2, 8.2, 9.0], "bonds_at_the_saddle": "C–C 1.90 Å", "log10_prefactor": 13.6}, {"step": "Mo(CO)2* → Mo(CO)* + CO*", "rev-vdW-DF2": [0.5, 0.5, 8.6, 9.3, 9.9], "r²SCAN+rVV10": [0.55, 0.55, 8.2, 9.3, 9.9], "optB88-vdW": [0.44, 0.44, 9.0, 9.7, 10.2], "RPBE": [0.39, 0.39, 8.8, 9.6, 10.1], "bonds_at_the_saddle": "Mo–C 3.05 Å", "log10_prefactor": 13.7}, {"step": "CHCHCCH* → C2H2* + CHC*", "rev-vdW-DF2": [-0.95, 0.41, 8.9, 9.6, 10.1], "r²SCAN+rVV10": [-1.09, 0.4, 9.0, 9.7, 10.2], "optB88-vdW": [-0.95, 0.46, 8.4, 9.2, 9.8], "RPBE": [-0.97, 0.46, 8.4, 9.2, 9.8], "bonds_at_the_saddle": "C–C 1.85 Å", "log10_prefactor": 13.2}, {"step": "CH2CHCH2* → CH2CHCH* + H*", "rev-vdW-DF2": [-0.37, 0.53, 9.2, 10.0, 10.6], "r²SCAN+rVV10": [-0.41, 0.58, 8.7, 9.6, 10.3], "optB88-vdW": [-0.37, 0.54, 9.1, 9.9, 10.5], "RPBE": [-0.35, 0.57, 8.9, 9.7, 10.4], "bonds_at_the_saddle": "C–H 1.76 Å", "log10_prefactor": 14.7}, {"step": "CH2CHCH* → CHCHCH* + H*", "rev-vdW-DF2": [-0.43, 0.39, 10.3, 10.8, 11.2], "r²SCAN+rVV10": [-0.51, 0.4, 10.2, 10.7, 11.1], "optB88-vdW": [-0.37, 0.41, 10.0, 10.6, 11.0], "RPBE": [-0.35, 0.4, 10.1, 10.7, 11.1], "bonds_at_the_saddle": "C–H 1.53 Å", "log10_prefactor": 14.2}, {"step": "CHCHCH* → C2H2* + CH*", "rev-vdW-DF2": [-1.16, 0.17, 11.2, 11.5, 11.7], "r²SCAN+rVV10": [-1.32, 0.15, 11.5, 11.8, 11.9], "optB88-vdW": [-1.18, 0.18, 11.1, 11.5, 11.7], "RPBE": [-1.22, 0.16, 11.4, 11.6, 11.9], "bonds_at_the_saddle": "C–C 1.84 Å", "log10_prefactor": 13.1}, {"step": "Mo(CO)* → Mo* + CO*", "rev-vdW-DF2": [0.2, 0.2, 11.1, 11.5, 11.8], "r²SCAN+rVV10": [0.17, 0.2, 10.9, 11.4, 11.7], "optB88-vdW": [0.16, 0.16, 11.9, 12.1, 12.3], "RPBE": [0.12, 0.12, 12.6, 12.9, 13.1], "bonds_at_the_saddle": "Mo–C 2.77 Å", "log10_prefactor": 13.3}, {"step": "C2H2* → CHC* + H*", "times": "2", "rev-vdW-DF2": [-0.03, 1.07, 3.5, 5.3, 6.5], "r²SCAN+rVV10": [-0.08, 1.12, 3.0, 4.8, 6.1], "optB88-vdW": [-0.01, 1.1, 3.2, 5.0, 6.3], "RPBE": [0.01, 1.12, 3.0, 4.9, 6.2], "bonds_at_the_saddle": "C–H 1.69 Å", "log10_prefactor": 14.7}, {"step": "CHC* → C2* + H*", "times": "3", "rev-vdW-DF2": [-0.15, 1.0, 3.8, 5.5, 6.6], "r²SCAN+rVV10": [-0.21, 1.02, 3.6, 5.3, 6.5], "optB88-vdW": [-0.14, 1.05, 3.3, 5.1, 6.3], "RPBE": [-0.1, 1.05, 3.3, 5.0, 6.3], "bonds_at_the_saddle": "C–H 1.39 Å", "log10_prefactor": 14.3}, {"step": "CO* → CO(g)", "times": "2", "rev-vdW-DF2": [1.97, 1.97, -4.7, -1.1, 1.4], "r²SCAN+rVV10": [2.17, 2.17, -6.7, -2.8, -0.1], "optB88-vdW": [1.91, 1.91, -4.0, -0.5, 1.8], "RPBE": [1.45, 1.45, 0.9, 3.5, 5.3], "log10_prefactor": 16.2}, {"step": "CH* → C* + H*", "times": "2", "rev-vdW-DF2": [-0.01, 1.11, 2.3, 4.2, 5.5], "r²SCAN+rVV10": [-0.03, 1.18, 1.5, 3.5, 4.9], "optB88-vdW": [0.04, 1.17, 1.6, 3.6, 5.0], "RPBE": [0.16, 1.24, 0.9, 3.0, 4.5], "bonds_at_the_saddle": "C–H 1.53 Å", "log10_prefactor": 13.9}, {"step": "2 H* → H2*, with no saddle by assumption", "times": "5", "note": "Many starts of H2* fell apart as they relaxed on the learned potential PET-MAD, so the simulation lets it split and rejoin with no saddle, beside any path that has one. DFT didn't test that.", "reaction_energy_eV": {"rev-vdW-DF2": 1.01, "r²SCAN+rVV10": 1.13, "optB88-vdW": 0.99, "RPBE": 0.95}}, {"step": "H2* → H2(g)", "times": "5", "rev-vdW-DF2": [0.4, 0.4, 10.5, 11.1, 11.6], "r²SCAN+rVV10": [0.49, 0.49, 9.5, 10.3, 10.9], "optB88-vdW": [0.35, 0.35, 11.0, 11.6, 11.9], "RPBE": [0.21, 0.21, 12.6, 12.8, 13.0], "log10_prefactor": 14.7}, {"step": "Mo* → Mo(s)", "reaction_energy_eV": {"rev-vdW-DF2": -1.12, "r²SCAN+rVV10": -1.18, "optB88-vdW": -1.03, "RPBE": -0.99}}]}, {"dose": "HCOOH", "sum": "8 HCOOH(g) + 3 C2* + 2 C* → 16 CO(g) + 8 H2(g)", "steps": [{"step": "HCOOH(g) → HCOOH*", "times": "8", "rev-vdW-DF2": [-1.69, 0.0, 5.1, 5.0, 5.0], "r²SCAN+rVV10": [-1.93, 0.0, 5.1, 5.0, 5.0], "optB88-vdW": [-1.72, 0.0, 5.1, 5.0, 5.0], "RPBE": [-0.67, 0.0, 5.1, 5.0, 5.0]}, {"step": "HCOOH* → COOH* + H*", "times": "8", "rev-vdW-DF2": [-0.42, 0.42, 10.2, 10.8, 11.2], "r²SCAN+rVV10": [-0.53, 0.41, 10.3, 10.9, 11.3], "optB88-vdW": [-0.34, 0.49, 9.4, 10.1, 10.7], "RPBE": [-0.51, 0.29, 11.6, 12.0, 12.2], "bonds_at_the_saddle": "C–H 1.40 Å", "log10_prefactor": 14.5}, {"step": "COOH* → CO* + OH*", "times": "8", "rev-vdW-DF2": [-1.19, 0.37, 9.3, 10.0, 10.4], "r²SCAN+rVV10": [-1.26, 0.44, 8.6, 9.4, 9.9], "optB88-vdW": [-1.26, 0.32, 9.9, 10.4, 10.8], "RPBE": [-1.15, 0.38, 9.2, 9.8, 10.3], "bonds_at_the_saddle": "C–O 1.84 Å", "log10_prefactor": 13.2}, {"step": "OH* → H* + O*", "times": "8", "rev-vdW-DF2": [-1.12, 0.65, 8.0, 8.9, 9.6], "r²SCAN+rVV10": [-1.17, 0.69, 7.6, 8.6, 9.3], "optB88-vdW": [-1.12, 0.7, 7.4, 8.5, 9.2], "RPBE": [-1.11, 0.64, 8.1, 9.0, 9.7], "bonds_at_the_saddle": "O–H 1.16 Å", "log10_prefactor": 14.6}, {"step": "C2* + O* → CCO*", "times": "3", "rev-vdW-DF2": [2.17, 2.7, -15.2, -10.2, -6.7], "r²SCAN+rVV10": [2.36, 2.87, -17.0, -11.7, -8.0], "optB88-vdW": [2.22, 2.74, -15.7, -10.6, -7.0], "RPBE": [1.98, 2.7, -15.2, -10.2, -6.7], "bonds_at_the_saddle": "C–O 1.58 Å", "log10_prefactor": 13.5}, {"step": "CCO* → CO* + C*", "times": "3", "rev-vdW-DF2": [-0.3, 0.84, 4.9, 6.4, 7.5], "r²SCAN+rVV10": [-0.37, 0.89, 4.4, 6.1, 7.2], "optB88-vdW": [-0.3, 0.79, 5.4, 6.9, 7.9], "RPBE": [-0.23, 0.64, 7.0, 8.2, 9.1], "bonds_at_the_saddle": "C–C 1.78 Å", "log10_prefactor": 13.9}, {"step": "CO* → CO(g)", "times": "16", "values": "as above"}, {"step": "C* + H* → CH*", "times": "5", "rev-vdW-DF2": [0.01, 1.12, 1.5, 3.6, 5.0], "r²SCAN+rVV10": [0.03, 1.21, 0.5, 2.7, 4.3], "optB88-vdW": [-0.04, 1.13, 1.4, 3.5, 4.9], "RPBE": [-0.16, 1.08, 1.9, 3.9, 5.3], "bonds_at_the_saddle": "C–H 1.53 Å", "log10_prefactor": 13.4}, {"step": "CH* + O* → HCO*", "times": "5", "rev-vdW-DF2": [1.84, 2.14, -9.7, -5.7, -2.9], "r²SCAN+rVV10": [2.01, 2.3, -11.4, -7.1, -4.1], "optB88-vdW": [1.86, 2.13, -9.7, -5.7, -2.9], "RPBE": [1.83, 2.15, -9.9, -5.8, -3.0], "bonds_at_the_saddle": "C–O 1.76 Å", "log10_prefactor": 13.1}, {"step": "HCO* → CO* + H*", "times": "5", "rev-vdW-DF2": [-0.12, 0.67, 7.5, 8.6, 9.4], "r²SCAN+rVV10": [-0.16, 0.69, 7.3, 8.4, 9.2], "optB88-vdW": [-0.1, 0.7, 7.2, 8.3, 9.2], "RPBE": [-0.27, 0.53, 9.0, 9.8, 10.4], "bonds_at_the_saddle": "C–H 1.42 Å", "log10_prefactor": 14.5}, {"step": "2 H* → H2*, with no saddle by assumption", "times": "8", "values": "as above"}, {"step": "H2* → H2(g)", "times": "8", "values": "as above"}]}]}, "competing_reactions": {"fastest_steps_of_each_reactant_and_ligand": {"Mo(CH2CHCH2)Cp(CO)2*": [{"step": "Mo(CH2CHCH2)Cp(CO)2* → MoCp(CO)2* + CH2CHCH2*", "values": "as above"}, {"step": "Mo(CH2CHCH2)Cp(CO)2* → Mo(CH2CHCH)Cp(CO)2* + H*", "rev-vdW-DF2": [-1.14, 0.46, 9.8, 10.5, 11.0], "r²SCAN+rVV10": [-1.17, 0.46, 9.8, 10.5, 10.9], "optB88-vdW": [-1.14, 0.51, 9.3, 10.1, 10.6], "RPBE": [-1.17, 0.54, 9.0, 9.8, 10.4], "bonds_at_the_saddle": "C–H 1.59 Å", "log10_prefactor": 14.5}, {"step": "Mo(CH2CHCH2)Cp(CO)2* → Mo(CH2CHCH2)Cp(CO)* + CO*", "rev-vdW-DF2": [-0.02, 0.38, 8.9, 9.7, 10.2], "r²SCAN+rVV10": [-0.06, 0.42, 8.5, 9.3, 9.9], "optB88-vdW": [-0.1, 0.35, 9.3, 9.9, 10.4], "RPBE": [-0.27, 0.4, 8.7, 9.5, 10.0], "bonds_at_the_saddle": "Mo–C 2.74 Å", "log10_prefactor": 13.0}, {"step": "Mo(CH2CHCH2)Cp(CO)2* → Mo(CH2CHCH2)Cp(CO)2(g)", "rev-vdW-DF2": [5.17, 5.17, -35.8, -26.0, -19.1], "r²SCAN+rVV10": [5.74, 5.74, -41.9, -31.0, -23.4], "optB88-vdW": [4.85, 4.85, -32.4, -23.2, -16.7], "RPBE": [2.33, 2.33, -5.5, -1.0, 2.2], "log10_prefactor": 19.5}], "HCOOH*": [{"step": "HCOOH* → HCO* + OH*", "rev-vdW-DF2": [-1.5, 0.25, 11.0, 11.5, 11.7], "r²SCAN+rVV10": [-1.63, 0.28, 10.7, 11.2, 11.5], "optB88-vdW": [-1.49, 0.22, 11.3, 11.7, 12.0], "RPBE": [-1.39, 0.21, 11.4, 11.8, 12.0], "bonds_at_the_saddle": "C–O 1.89 Å", "log10_prefactor": 13.7}, {"step": "HCOOH* → COOH* + H*", "values": "as above"}, {"step": "HCOOH* → CHOH* + O*", "rev-vdW-DF2": [-1.13, 0.38, 9.3, 10.0, 10.5], "r²SCAN+rVV10": [-1.21, 0.4, 9.1, 9.8, 10.3], "optB88-vdW": [-1.1, 0.36, 9.5, 10.1, 10.6], "RPBE": [-1.12, 0.39, 9.2, 9.9, 10.4], "bonds_at_the_saddle": "O–C 1.92 Å", "log10_prefactor": 13.3}, {"step": "HCOOH* → HCOOH(g)", "rev-vdW-DF2": [1.69, 1.69, 0.1, 3.2, 5.3], "r²SCAN+rVV10": [1.93, 1.93, -2.5, 1.0, 3.5], "optB88-vdW": [1.72, 1.72, -0.2, 2.9, 5.0], "RPBE": [0.67, 0.67, 11.0, 12.1, 12.9], "log10_prefactor": 18.0}], "CH2CHCH2*": [{"step": "CH2CHCH2* → CH2CHCH* + H*", "values": "as above"}], "(Cp)*": [{"step": "(Cp)* → CHCHCHCHCH*", "values": "as above"}, {"step": "(Cp)* → cyclo[CCHCHCHCH]* + H*", "rev-vdW-DF2": [-0.31, 0.75, 6.2, 7.3, 8.2], "r²SCAN+rVV10": [-0.41, 0.75, 6.2, 7.4, 8.2], "optB88-vdW": [-0.29, 0.8, 5.7, 6.9, 7.8], "RPBE": [-0.27, 0.78, 5.9, 7.1, 8.0], "bonds_at_the_saddle": "C–H 1.51 Å", "log10_prefactor": 14.0}], "CO*": [{"step": "CO* → C* + O*", "rev-vdW-DF2": [-1.73, 0.83, 3.9, 5.4, 6.4], "r²SCAN+rVV10": [-1.88, 0.9, 3.1, 4.7, 5.8], "optB88-vdW": [-1.71, 0.82, 4.0, 5.4, 6.4], "RPBE": [-1.4, 1.03, 1.8, 3.6, 4.9], "bonds_at_the_saddle": "C–O 1.88 Å", "log10_prefactor": 12.7}, {"step": "CO* → CO(g)", "values": "as above"}]}, "the_precursor_alone": {"about": "One dose and purge of the precursor on the clean face at 400 °C, in rev-vdW-DF2's simulation.", "gases_given_off_less_taken_up_per_nm2": {"H2(g)": 4.1, "Mo(CH2CHCH2)Cp(CO)2(g)": -1.6}, "left_on_each_nm2": {"C2*": 2.4, "MoCp(CO)2*": 1.5, "C*": 0.51, "O*": 0.16}, "one_of_its_routes": "Mo(CH2CHCH2)Cp(CO)2(g) → MoCp(CO)2* + 5/2 H2(g) + 3/2 C2*", "steps": [{"step": "Mo(CH2CHCH2)Cp(CO)2(g) → Mo(CH2CHCH2)Cp(CO)2*", "values": "as above"}, {"step": "Mo(CH2CHCH2)Cp(CO)2* → MoCp(CO)2* + CH2CHCH2*", "values": "as above"}, {"step": "CH2CHCH2* → CH2CHCH* + H*", "values": "as above"}, {"step": "CH2CHCH* → CHCHCH* + H*", "values": "as above"}, {"step": "CHCHCH* → C2H2* + CH*", "values": "as above"}, {"step": "C2H2* → CHC* + H*", "values": "as above"}, {"step": "CHC* → C2* + H*", "values": "as above"}, {"step": "CH* → C* + H*", "values": "as above"}, {"step": "2 C* → C2*", "times": "1/2", "rev-vdW-DF2": [-0.13, 1.65, -4.3, -1.3, 0.9], "r²SCAN+rVV10": [-0.1, 1.72, -5.0, -1.9, 0.4], "optB88-vdW": [-0.21, 1.57, -3.5, -0.6, 1.4], "RPBE": [-0.35, 1.39, -1.5, 1.1, 2.8], "bonds_at_the_saddle": "C–C 2.06 Å", "log10_prefactor": 13.2}, {"step": "2 H* → H2*, with no saddle by assumption", "times": "5/2", "values": "as above"}, {"step": "H2* → H2(g)", "times": "5/2", "values": "as above"}]}, "by_thermodynamics": {"about": "Each reactant's most favourable overall reaction by itself or with the film, whatever its rate, among the calculated solids and this network's gases, by rev-vdW-DF2's free energy at 300 °C.", "Mo(CH2CHCH2)Cp(CO)2": {"reaction": "20 Mo(s) + Mo(CH2CHCH2)Cp(CO)2(g) → 10 Mo2C(s) + MoO2(s) + 5 H2(g)", "electronic energy, and free energy at 200, 300 and 400 °C with each gas at 1 bar, in eV": {"rev-vdW-DF2": [-9.21, -12.23, -12.58, -12.96], "r²SCAN+rVV10": [-8.45, -11.48, -11.83, -12.21], "optB88-vdW": [-8.87, -11.89, -12.24, -12.62], "RPBE": [-5.31, -8.34, -8.69, -9.06]}, "agreement": "The functionals agree on the sign at 300 °C, where they differ by up to 3.89 eV, or 34% of its mean size."}, "HCOOH": {"reaction": "3 Mo(s) + HCOOH(g) → Mo2C(s) + MoO2(s) + H2(g)", "electronic energy, and free energy at 200, 300 and 400 °C with each gas at 1 bar, in eV": {"rev-vdW-DF2": [-2.92, -2.76, -2.68, -2.61], "r²SCAN+rVV10": [-3.05, -2.89, -2.81, -2.74], "optB88-vdW": [-3.18, -3.03, -2.95, -2.87], "RPBE": [-1.71, -1.56, -1.48, -1.4]}, "agreement": "The functionals agree on the sign at 300 °C, where they differ by up to 1.47 eV, or 59% of its mean size."}}, "decomposition_in_the_gas": {"method": "Single points in Gaussian bases in our DFT code, on PBE0-D3(BJ) structures, for the single steps that a search with the learned potential OrbMol-v2 found likeliest. Saddles have transition-state theory's rates, and bonds that break without one a ceiling, from rejoining at every collision. The rates are for 10 Pa of the vapour in 100 Pa of N2, and are forward ones alone, so less is lost where the products rejoin. Surfaces, chains and routes of several steps aren't counted, and can be far faster. Against 5 measured rates of silanes' and aluminium alkyls' eliminations at high pressure, the rates were off by a mean factor of 18.1 in ωB97M-V, 19.8 in PBE0-D3(BJ) and 86.0 in r²SCAN-D4. As free-energy barriers, in ωB97M-V, 8 differences between them of over 0.2 eV (0.68 on average) were 29% off, and 100% had the right sign. So ωB97M-V missed our pass mark (tenfold, with differences under 50% off and 85% right in sign). No transition metal's rate was checked, nor the slowing at low pressure. These rates aren't in the simulation.", "Mo(CH2CHCH2)Cp(CO)2": {"fastest_at_400_°C": "Mo(CH2CHCH2)Cp(CO)2 → Mo(CH2CHCH2)Cp(CO) + CO", "log10 of a ceiling on the calculated channels' forward rate per second at 200, 300 and 400 °C": {"ωB97M-V": [-2.1, 1.5, 4.0], "PBE0-D3(BJ)": [-6.0, -1.7, 1.3], "r²SCAN-D4": [-6.8, -2.4, 0.7], "ωB97M(2)": [-4.1, -0.2, 2.6], "CCSD(T)": [-3.4, 0.4, 3.1]}}, "HCOOH": {"fastest_at_400_°C": "HCOOH → H2O + CO", "log10 of the calculated channels' forward rate per second at 200, 300 and 400 °C": {"ωB97M-V": [-18.4, -13.1, -9.4], "PBE0-D3(BJ)": [-18.0, -12.8, -9.1], "r²SCAN-D4": [-16.7, -11.7, -8.2], "ωB97M(2)": [-18.3, -13.0, -9.3], "CCSD(T)": [-18.4, -13.1, -9.3]}}}}, "simulated_growth": {"about": "Simulated every 25 °C. Growth is the metal's atoms a nm² in the last cycle, and counts from 0.15. It's unlimited, as in chemical vapour deposition, if it's over 30 or if a dose of the precursor by itself still deposits over a quarter as much after 200 to 1,900 s of it, on the shared steps, which lack any traps or routes that this cycle's add. That deposit may then still be changing, by tenfold or more. What one reactant deposits otherwise is named at about that share, and etching is a net loss of the metal. Such rates assume an endless supply of gas. Self-limited growth needn't be saturated, since the cycle may clear the residues that stop a reactant by itself. A window is where growth is self-limited, the metal's share of the deposit is within 9 at.% of the film's, the precursor doesn't go on depositing with its residues, and no foreign solid is named. One is named only if it's favoured at the end of every dose (in unlimited growth, of the precursor's), among the elements and the incomplete set of compounds, nearly all binary, that were calculated. The face also has to hold over one atom a nm² of each of its foreign elements, even if only in whole ligands, so a solid may be favoured within a window too. Of several, the one that gains most for each of its atoms is named, though another may be more stable. All four functionals put every checked deposition from a halide, a carbonyl or RuO4 too far uphill, by about half of its enthalpy's mean size, so a lack of growth, or etching, may be false even where they agree.", "doubt": "As the precursor lands, a ligand already lets go of much of its hold on the metal, so its binding includes that, and its first barriers aren't those of the whole molecule. Whether a search finds such a form is partly chance, and can make similar precursors' binding differ by over 2 eV. The precursor's carbon has no sink in the model's main runs, so any that stays shuts the face, and limits the growth by assumption. A lack of deposition by the precursor alone, or a window's upper end, is therefore no sign that it's stable. In the other limit, if its carbon can also become graphite with no barrier, which may be too easy, the precursor alone first goes on depositing at 525 °C in rev-vdW-DF2. Only bare C atoms and chains become graphite, so any other fragments can jam the face, and delay that by over 100 K. At 375 °C in r²SCAN+rVV10, where no growth is given, Mo starts to deposit within 200 more cycles, though perhaps not as the pure film. A functional was run so long at one temperature at most, so growth may start late at others too. Near or below the simulated amounts of O*, DFT's layers rebuild the face or react, so their saturation is unsure, and a real face may go on reacting.", "rev-vdW-DF2": {"outcomes": {"50 to 450 °C": "no growth of Mo, with solid C favoured", "475 to 650 °C": "self-limited growth"}, "°C": [100, 150, 200, 250, 300, 350, 400], "Mo in a cycle": [0, 0, 0, 0, 0, 0, 0], "Mo from the precursor alone, with no sink for its carbon": [0, 0, 0, 0, 0, 0, 0], "Mo from the precursor alone, if its residues can form solids, and its carbon graphite, with no barrier": [0, 0, 0, 0, 0, 0, 0], "C left in broken ligands by its first dose": [4.9, 4.8, 4.7, 4.7, 4.8, 4.8, 5.2], "at_400_°C_where_the_cycles_give_no_growth": {"left_on_each_nm2": {"C2*": 2.5, "O*": 1.9, "MoCp(CO)2*": 1.5, "C*": 0.52}}}, "r²SCAN+rVV10": {"outcomes": {"50 to 375 °C": "no growth of Mo, with solid C favoured", "400 °C": "self-limited growth, with solid MoO2 favoured", "425 to 650 °C": "self-limited growth"}, "°C": [100, 150, 200, 250, 300, 350, 400], "Mo in a cycle": [0, 0, 0, 0, 0, 0, 1.6], "Mo from the precursor alone, with no sink for its carbon": [0, 0, 0, 0, 0, 0, 0], "Mo from the precursor alone, if its residues can form solids, and its carbon graphite, with no barrier": [0, 0, 0, 0, 0, 0, 0], "C left in broken ligands by its first dose": [4.9, 4.8, 4.7, 4.7, 4.7, 4.8, 4.9], "at_375_°C_where_the_cycles_give_no_growth": {"left_on_each_nm2": {"O*": 13, "C2*": 2.3, "MoCp(CO)2*": 1.6, "C*": 0.2}, "Mo in a cycle, as the mean of the last 20 of 200 more": 1.6}}, "optB88-vdW": {"outcomes": {"50 °C": "no growth of Mo, with solid MoO2 favoured", "75 to 500 °C": "no growth of Mo, with solid C favoured", "525 to 650 °C": "self-limited growth"}, "°C": [100, 150, 200, 250, 300, 350, 400], "Mo in a cycle": [0, 0, 0, 0, 0, 0, 0], "Mo from the precursor alone, with no sink for its carbon": [0, 0, 0, 0, 0, 0, 0], "Mo from the precursor alone, if its residues can form solids, and its carbon graphite, with no barrier": [0, 0, 0, 0, 0, 0, 0], "C left in broken ligands by its first dose": [4.9, 4.7, 4.7, 4.7, 4.8, 4.9, 5.4], "at_400_°C_where_the_cycles_give_no_growth": {"left_on_each_nm2": {"C2*": 2.4, "O*": 1.9, "MoCp(CO)2*": 1.4, "C*": 0.76}}}, "RPBE": {"outcomes": {"50 to 350 °C": "no growth of Mo, with solid C favoured", "375 to 650 °C": "self-limited growth"}, "°C": [100, 150, 200, 250, 300, 350, 400], "Mo in a cycle": [0, 0, 0, 0, 0.0063, 0.11, 1.5], "Mo from the precursor alone, with no sink for its carbon": [0, 0, 0, 0, 0, 0, 0], "Mo from the precursor alone, if its residues can form solids, and its carbon graphite, with no barrier": [0, 0, 0, 0, 0, 2.4, 21], "C left in broken ligands by its first dose": [4.5, 4.5, 4.5, 4.5, 4.6, 5.3, 8.5], "at_350_°C_where_the_cycles_give_no_growth": {"left_on_each_nm2": {"O*": 14, "C2*": 4.4, "C*": 0.74, "MoCp(CO)2*": 0.31}, "most_limiting_step": "C* + O* → CO*, in the dose and purge of HCOOH. Its barrier on the bare face is 2.42 eV. Made ten times faster both ways, it raises the growth a few cycles later from 0.11 to 1.5, the most of 35 tried that pile up no residue. Over the last 20 of 200 more cycles the mean growth is 1.5 with that haste, and 0.11 without."}}, "rev-vdW-DF2, if every adsorbate crowds every other": {"50 to 425 °C": "no growth of Mo, with solid C favoured", "450 to 650 °C": "no growth of Mo, with solid MoO2 favoured"}}, "one_simulated_cycle": {"about": "Cycle 96 of rev-vdW-DF2's simulation at 475 °C, on each nm². Only the largest amounts are given.", "doses": [{"dose": "Mo(CH2CHCH2)Cp(CO)2", "gases_given_off_less_taken_up": {"H2(g)": 8.0, "CO(g)": 3.8, "Mo(CH2CHCH2)Cp(CO)2(g)": -1.6, "CO2(g)": 0.057}, "left_after_its_purge": {"O*": 14, "C2*": 5.1, "C*": 1.9}}, {"dose": "HCOOH", "gases_given_off_less_taken_up": {"HCOOH(g)": -14000000, "H2(g)": 14000000, "CO2(g)": 14000000, "CO(g)": 30, "H2O(g)": 4.6}, "left_after_its_purge": {"O*": 14}}]}, "simulated_window_up_to_400_°C": {"rev-vdW-DF2": "none", "r²SCAN+rVV10": "none", "optB88-vdW": "none", "RPBE": "375 to 400 °C", "agreement": "The functionals disagree on whether there is one.", "rev-vdW-DF2, if every adsorbate crowds every other": "none", "what the precursor's own deposition leaves of each window if its carbon can also become graphite with no barrier": {"RPBE": "none"}, "solids_within_a_cycle": "At 475 °C rev-vdW-DF2 favours solid C after Mo(CH2CHCH2)Cp(CO)2, by 0.65 eV an atom; and MoO2 after HCOOH, by 0.63 eV an atom. The model keeps such atoms on top, for another dose to remove, so a real film may be less pure, or that solid.", "self-limited growth, without the window's other conditions": {"rev-vdW-DF2": "none", "r²SCAN+rVV10": "400 °C", "optB88-vdW": "none", "RPBE": "375 to 400 °C"}}}